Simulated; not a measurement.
{"formula": "Mg4CdS5", "space_group": "I-4m2", "property": "point defect", "of": {"defect": "In on Cd's site"}, "method": {"name": "r²SCAN supercell at one k-point, searched from several starting structures in PBEsol, corrected for its size, and set against HSE06's band edges", "program": "VASP 6.6.1, with our DFT code for the band edges and the permittivity, and pydefect 0.10.1 for the correction", "known_error": "Twenty donors' levels were 0.15 eV from measured ones on average, but the seven deeper than 0.1 eV were 0.4 off and the worst 1.4; formation energies were 0.5 eV off for Schottky and Frenkel pairs, nearly all in halides, and a like calculation of neutral oxygen vacancies was 0.8 eV off."}, "notes": ["Charges from +1 to −1 were calculated, in a supercell of 90 atoms whose images lie 12.1 Å apart. There, at one mean-value k-point, away from Γ, VASP relaxed eight defect structures with PBEsol, and then, with r²SCAN, the best at each charge that the defect held. A relaxation stops, often at its first step in the second functional, once it is predicted to gain under 4 meV more in the first or 8 meV in the second, and that gain is counted. One that runs out of steps may have up to 50 meV left. The size correction (after Kumagai and Oba) uses a static permittivity of 6.7 to 6.8 by axis.", "The remaining notes are on the crystal's structure and ground state.", "The gap in r²SCAN is typically 20 to 30% too narrow, by our tests."], "caution": "Some of these results are doubtful; see the notes after them.", "structure": {"cell": {"a": 4.037, "c": 28.479}, "sites": [["Mg", "4e", 0, 0, 0.2009], ["Mg", "4e", 0, 0, 0.3974], ["Cd", "2a", 0, 0, 0], ["S", "2c", 0, 0.5, 0.25], ["S", "4f", 0, 0.5, 0.054], ["S", "4f", 0, 0.5, 0.6518]], "relaxed_in": "r²SCAN", "starting_structure": "a calculated one, made by putting other elements into a structure from the Materials Project or the Crystallography Open Database and relaxing it with the learned potential PET-OMat"}, "values": {"host_band_gap_eV": 3.74, "stable_charges": [1, 0], "further_charges_may_be_stable": true, "transition_levels": [{"charges": "+1/0", "above_valence_band_eV": null, "below_conduction_band_eV": null}], "formation_energy_with_fermi_level_at_valence_band_top_eV": {"+1": -2.13, "0": null, "-1": 4.53}, "formation_energy_with_fermi_level_in_mid_gap_eV": -0.26, "growth_for_these_energies": {"favours_the_defect": "most", "chemical_potentials_from_elements_at_0_K_eV": {"In": -0.13, "Cd": -0.34}, "in_equilibrium_with": ["the phases into which the crystal would decompose, in its place", "solid CdS from the Materials Project", "solid InS from the Materials Project"]}, "unpaired_electrons": {"+1": 0, "0": 1}}, "ground_state": {"method": "r²SCAN", "program": "our DFT code", "energy_above_hull_meV_per_atom": 27, "magnetic_order": "none"}, "notes_on_the_results": {"notes": ["Aligned by the mean electrostatic potential, HSE06's valence-band top lies 0.43 eV below r²SCAN's, and its conduction-band bottom 0.06 eV above r²SCAN's, whose gap is 3.25 eV with the supercell's settings. Unless it is said below, a deep level stays put while those edges move, so its depth changes by that edge's shift.", "It isn't known whether the defect can turn negative.", "At a charge of +1, it has 4 S at 2.48 Å, where Cd had 4 S at 2.54 Å. At a charge of 0 the defect has the localised electron. 42% of its orbital is on one In, with 51% in all on four S nearby. The In's 4 bonds to S, of 2.48 Å, lengthen by 0.18 Å.", "At a charge of −1 it or the atoms near it can rearrange, but the best such structure that was found misses being stable by 0.27 eV where it comes nearest: it has 4 S at 2.79 to 2.92 Å and 1 Cd at 3.38 Å, where Cd had 4 S at 2.54 Å, and lies 0.7 Å off the site.", "These energies put the crystal 27 meV per atom above its competing phases of other formulas, which is within the functional's error, so it is taken as level with them, which narrows the chemical potentials' range or fixes them.", "The following capture's numbers are only for information, and aren't settled, since the energy of one of its two charges isn't. At a charge of 0 the defect can capture a hole from the valence-band top, which frees 2.66 eV. The atoms then move, by 2.7 amu^½ Å in mass-weighted distance, and give 0.82 eV to phonons, so the emission peaks at 1.84 eV. Of that relaxation, 0.15 eV is the correction for the cell's size, mostly for the ions' polarisation beyond it. The motion and its forces are only those within the cell. By the forces that set off that motion, the phonons' mean energy is 34 meV, and so the Huang–Rhys factor is 24. That makes the band 0.39 eV wide at half its height in the cold, and 0.52 eV at 300 K. The two states' parabolas cross 1.0 eV up, which is the classical barrier to capture without light. Any error in HSE06's gap passes into these energies.", "At a charge of 0 the electron is loosely trapped. In our tests such ones came out up to 1.1 eV deeper than in HSE06, so that charge's energy and levels aren't settled.", "These numbers aren't settled, and are only for information. With the Fermi level at the valence-band top, the formation energy came out at 0.52 eV at a charge of 0. A localised carrier's energy is from an orbital of the distorted cell without it, and moves with its band edge from r²SCAN to HSE06. Counted from the valence-band top, the runs put the level (+1/0) at 2.66 eV.", "With the Fermi level less than 2.13 eV above the valence-band top its energy is below zero, so it would form until it had pushed the Fermi level back.", "Only the nearest neighbours are listed, so longer bonds may be left out. HSE06 often makes so wide a gap too narrow, by a few tenths of an eV or, in the widest, by over 2 eV, so levels may lie further from one edge or both than is given, and one just inside the true gap may be missed. The edges' error also passes into the formation energies of charged states, and of those with a shallow or localised carrier.", "The remaining notes are on the crystal's structure and ground state.", "Another structure of this formula, one from Alexandria in space group P3m1, lies 6 meV per atom below the crystal."]}, "run_times": {"this_property": ["Our DFT code, r²SCAN single point (10 atoms, 49 k-points): 7 s on 4 vCPUs (AMD EPYC).", "Our DFT code, HSE06 single point (10 atoms, 25 k-points): 17 s on 16 vCPUs (AMD EPYC).", "Our DFT code, r²SCAN single point with band energies (10 atoms, 81 k-points, bands at 4 k-points): 8 s on 4 vCPUs (AMD EPYC).", "Our DFT code, r²SCAN DFPT Γ-point phonons, permittivity and Born charges with their ground state (10 atoms, 49 k-points, further k-points of its own for the field's response): 24 s on 16 vCPUs (AMD EPYC).", "pydefect, finite-size charge corrections, 13 runs: 2 to 6 s each on 4 vCPUs (AMD EPYC), summing to 48 s.", "Its runs, timed or not, include those on the perfect crystal, and any on an element, but not those behind its hull of competing phases."]}}